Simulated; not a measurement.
{"formula": "PbF4", "space_group": "I4/mmm", "property": "relaxed structure and formation energy", "method": {"name": "r²SCAN+rVV10", "program": "dft", "known_error": "On layered crystals in our tests, it missed measured formation enthalpies by 0.08 eV per atom and volumes by 1.9% on average; but in 131 F-rich crystals, r²SCAN+rVV10, mostly without a U, made every volume smaller than the measured one, by 6% on average. Its competing phases and elements may have used any of our builds. Put on one zero, their energies agreed within 0.13 meV per atom in nine of ten, but about one magnetic run in fifty ended in another state."}, "notes": ["A learned potential took the relaxation's first steps, and DFT finished it. No distortion of lower symmetry was looked for, except any that an order of spins or orbitals brings, so the crystal may be unstable against one.", "The values with spin–orbit coupling rest on a further run, with no atom moved. All the others leave it out. In our tests on four compounds of Pb, formation energies lay 0.12 eV per atom below measured enthalpies on average without the coupling, and 0.03 below with it.", "The hull is built from a list of measured and predicted phases of these elements, in the same method. Most of those were relaxed by a learned potential and then loosely by DFT, which in a few left the potential's cell as it was.", "Without spin–orbit coupling, which lowers free atoms of Tl, Pb, Bi and Po, the cohesive energy is too high.", "A label such as F1 counts that element's sites, in the structure's order.", "The formation energy is relative to fcc Pb and F₂ molecules.", "A real form can lie above another if it is made at high pressure or temperature. DFT can also misrank two forms, as r²SCAN puts rutile above anatase, and hcp Co above bcc.", "The gap of a halide in r²SCAN+rVV10 is typically 25 to 35% too narrow, by our tests."], "structure": {"cell": {"a": 4.276, "c": 7.72}, "sites": [["Pb", "2a", 0, 0, 0], ["F", "4c", 0, 0.5, 0], ["F", "4e", 0, 0, 0.2555]], "relaxed_in": "r²SCAN+rVV10", "before_relaxation": {"source": "a measured one from the Crystallography Open Database", "space_group": "I4/mmm", "cell": {"a": 4.247, "c": 8.03}, "sites": [["Pb", "2a", 0, 0, 0], ["F", "4c", 0, 0.5, 0], ["F", "4e", 0, 0, 0.245]]}}, "values": {"formation_energy_eV_per_atom": -2.073, "energy_above_hull_meV_per_atom": 33, "cohesive_energy_eV_per_atom": 3.4, "band_gap_eV": 2.68, "gap_is_direct": false, "least_direct_gap_eV": 2.85, "density_g_per_cm3": 6.66, "volume_Å3_per_atom": 14.12, "magnetic_order": "none", "formation_energy_with_spin_orbit_eV_per_atom": -2.015, "band_gap_with_spin_orbit_eV": 2.7, "least_direct_gap_with_spin_orbit_eV": 2.86, "dimensions_of_bonding": 2, "is_polar": false, "nearest_neighbours_Å": {"Pb–F": 1.97}, "neighbours": {"Pb": "6 F (2 at 1.97 and 4 at 2.14 Å) [PbF₆ octahedron]", "F1": "2 Pb at 2.14 Å (180° apart)", "F2": "1 Pb at 1.97 Å"}, "lowest_mixture_of_other_formulas": [{"formula": "PbF3", "space_group": "C2/m", "share_of_atoms": 0.8, "formation_energy_eV_per_atom": -2.356, "structure_is_from": "our own calculations"}, {"formula": "F2", "space_group": "Cmce", "share_of_atoms": 0.2, "formation_energy_eV_per_atom": -0.092, "structure_is_from": "the Materials Project"}], "energy_above_that_mixture_meV_per_atom": -170}, "measured": ["Measured at an unlisted temperature: a = 4.247 Å and c = 8.030 Å (Naturwissenschaften 49, 254, 1962; COD 1528583). The relaxed volume is 2.5% smaller. In the measured cell, the relaxed fractional coordinates put every atom within 0.09 Å of its measured place.", "Measured: cohesive energy 3.02 eV per atom (heats of formation).", "Measured: density 6.7 g/cm³ (293 K).", "Measured: density 6.7 g/cm³.", "Measured: density 6.7 g/cm³ (tetragonal, 298 K).", "Measured: formation enthalpy -222.3 kcal/mol, or -1.928 eV/atom (single crystal, 298 K).", "Measured: formation enthalpy -222.3 kcal/mol (single crystal, 298 K).", "Measured: formation enthalpy -225.1 kcal/mol (single crystal, 298 K).", "Measured: volume 14.48 Å³/atom (diffraction)."], "notes_on_the_results": {"notes": ["Through its 6 F, Pb shares corners with 4 Pb (Pb–F–Pb 180°).", "The strongest bonds, judged by their lengths, form layers, and the shortest contact between those is F–F at 2.85 Å.", "The crystal lies 33 meV per atom above another structure of this formula, one from OQMD in space group I4_1/amd. That structure has a formation energy of −2.106 eV per atom and 12.9 Å³ per atom, and is listed with 10 atoms in its primitive cell. On its own mesh of k-points, that structure's gap is 2.3 eV in r²SCAN+rVV10.", "No moments survive from a start with parallel spins.", "The band gap is indirect, from the zone-boundary point k = (0.5, 0.5, 0) to Γ. The least direct gap lies at Γ. Here k is in the reciprocal axes of the conventional cell."]}, "run_times": {"relaxation_and_ground_state": ["r²SCAN+rVV10 single point, 2 runs (5 atoms): 4 s (75 k-points) and 6 s (128 k-points, spin-polarised) on 4 vCPUs (AMD EPYC).", "r²SCAN+rVV10 relaxation, 2 runs (5 atoms): 8 s (600 k-points, 2 steps) and 9 s (128 k-points, 9 steps) on 4 vCPUs (AMD EPYC).", "r²SCAN+rVV10 single point with band energies, 2 runs (5 atoms, 128 k-points): 5 s (bands at 90 k-points) and 5 s (bands at 7 k-points) on 4 vCPUs (AMD EPYC).", "r²SCAN+rVV10+SOC single point with band energies (5 atoms, 75 k-points, bands at 10 k-points): 7 s on 4 vCPUs (AMD EPYC).", "Together these used 2.9 vCPU-minutes."]}}